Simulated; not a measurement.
{"formula": "Ca4SbTe2I", "space_group": "I4/mmm", "property": "spin–orbit splittings at the band edges", "method": {"name": "r²SCAN with spin–orbit coupling", "program": "dft", "known_error": "In our tests on 11 semiconductors with no atom heavier than tellurium, r²SCAN's split-off energies were typically 5% under the measured ones (in Carrier and Wei, arXiv:cond-mat/0403409), while its gaps are usually too narrow, and its spin splittings have had only one test against measurement (Sakano et al., arXiv:1205.3005)."}, "notes": ["The bands, and so the gap, were made self-consistent with spin–orbit coupling, with no atom moved.", "The crystal has an inversion, which with time reversal keeps every level twofold, so no band's spins are split.", "The remaining notes are on the crystal's structure and ground state.", "The gap in r²SCAN+rVV10 is typically 20 to 30% too narrow, by our tests.", "With spin–orbit coupling a gap in r²SCAN+rVV10 is usually too narrow, so it needn't be nearer the real one than the gap without."], "structure": {"cell": {"a": 6.35, "c": 12.904}, "sites": [["Ca", "4c", 0, 0.5, 0], ["Ca", "4e", 0, 0, 0.234], ["Sb", "2a", 0, 0, 0], ["Te", "4d", 0, 0.5, 0.25], ["I", "2b", 0, 0, 0.5]], "relaxed_in": "r²SCAN+rVV10", "starting_structure": "a calculated one from the Alexandria database"}, "values": {"r²SCAN_gap_without_the_coupling_eV": 1.42, "r²SCAN_gap_with_the_coupling_eV": 1.26, "valence_top_at": "Γ", "conduction_bottom_at": "Γ", "valence_split_off_energy_eV": 0.61, "valence_spin_splitting_meV": 0, "valence_spin_splitting_coefficient_α_eV_Å": 0, "conduction_spin_splitting_meV": 0, "conduction_spin_splitting_coefficient_α_eV_Å": 0}, "ground_state": {"method": "r²SCAN+rVV10", "program": "dft", "energy_above_hull_meV_per_atom": 14, "magnetic_order": "none"}, "notes_on_the_results": {"notes": ["Without the coupling, the valence edge at Γ has three levels within 151 meV. With it, the second pair of levels there lies 114 meV lower than the first, and the third 678 meV lower. That fits one threefold level which the crystal field has split, with a split-off energy of 609 meV, though the levels' orbitals weren't examined.", "Without the coupling, the conduction edge isn't a threefold level that lies clear of the other bands, so it gets no split-off energy."]}, "run_times": {"this_property": ["r²SCAN single point, 2 runs (8 atoms): 9 s (32 k-points) and 15 s (147 k-points) on 4 vCPUs (Intel Xeon).", "r²SCAN single point with band energies, 2 runs (8 atoms, 32 k-points): 14 s (bands at 6 k-points) and 26 s (bands at 39 k-points) on 4 vCPUs (Intel Xeon).", "r²SCAN+SOC single point with band energies (8 atoms, 32 k-points, with a search for the band edges over many further k-points): 10 s on 16 vCPUs (Intel Xeon).", "Together these used 6.9 vCPU-minutes."]}}